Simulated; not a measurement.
{"material": "amorphous SiO₂/largely crystalline HfO₂ with an oxide layer of 75% Ti and 25% Bi", "family": "dipole layers between amorphous silica and largely crystalline hafnia", "design": {"dopant": "Ti", "codopant": "Bi", "share": 25}, "added_cations_1e14_per_cm2": {"Bi": 1.81, "Ti": 5.44}, "method": "Learned potentials made this structure. NEP89 quenched the two films, and PET-MAD relaxed them, and then, with every mass set to 25 u, melted the middle of the stack at 5000 K, held it at 3200 K for 4.5 ps, cooled it to 1400 K in 9 ps and then to 100 K, and relaxed it. r²SCAN at 500 eV (PAW, Γ point, dipole correction) then relaxed it for up to 12 steps, towards 0.12 eV/Å. Atoms tagged 0 stayed where the potentials put them, and those tagged 2 moved as one body. The undoped stacks' and crystalline oxides' values were calculated beforehand in the DFT code, with the same PAW files. A threshold shift is the vacuum step of a blank, which is the same stack with a layer of HfO₂, less this stack's.", "check_against_measurements": "This method missed its check: for six elements, differences between mean shifts were 0.32 V off, where 0.25 was allowed and predicting no change gives 0.44. That supports a large change's direction, and not its size. The other quantities are unchecked. No measured shift was compared for Bi. Measured with Ti alone, in other stacks: about +0.25 V for 1 nm of its oxide (Maeng et al., Applied Physics Letters 96, 082905, 2010).", "limits": "There is no silicon channel, gate metal or fixed charge, and the layer was put at the interface by hand. The potentials have no explicit long-range electrostatics. PET-MAD's energies favour large dipoles more than r²SCAN's do, so it probably exaggerates differences between layers. The slab's free faces can set its gap. The melt's height is fixed by an assumed volume for each oxide, which the added thickness mostly repeats.", "note": "This is one small glass. Its step scatters from glass to glass by 0.6 to 1.2 V, depending on the layer, so only the mean of many is a prediction. A state's shares are as the DFT code divides it among the atoms, and another division would give other shares.", "zero_of_the_shifts": "The blank only adds HfO₂ to HfO₂, which should shift nothing, yet its vacuum step lies 0.26 ± 0.05 V from that of the stack with no layer, for an unknown cause. So the zero of these shifts is unsure by about that much, and those from the blank were mostly more negative than the measured ones.", "threshold_shift_of_all_cells_V": {"mean": -0.28, "standard_error": 0.057, "cells": 126, "mean_from_the_stack_with_no_layer": -0.018}, "r2SCAN": {"vacuum_step_hafnia_less_silica_eV": -1.687, "slab_gap_eV": 3.614, "highest_filled_state_shares": {"O": 0.94, "Si": 0.0, "Hf": 0.04, "Ti": 0.01, "Bi": 0.01}, "lowest_empty_state_shares": {"O": 0.19, "Si": 0.0, "Hf": 0.03, "Ti": 0.78, "Bi": 0.0}, "threshold_shift_V": 0.01, "largest_force_left_eV_per_angstrom": 0.099, "dopants": {"Bi": {"effective_coordination_number": 3.23, "oxygen_bond_angstrom": 2.152, "share_of_its_oxygens_on_Si": 0.33, "share_of_its_oxygens_on_Hf": 0.5}, "Ti": {"effective_coordination_number": 4.11, "oxygen_bond_angstrom": 1.847, "share_of_its_oxygens_on_Si": 0.38, "share_of_its_oxygens_on_Hf": 0.48}}, "Si_O_Si_bridges": 42, "oxygens_on_one_Si": 12, "O_O_bonds": 0}, "structure_from_the_learned_potentials": {"cell_angstrom": [10.5, 10.5, 29.0], "elements": "O O O O Si O O Si Si Si O O Si O O O O Si Si O O O O O Si Si O Si O O O O O Si Si Si O Si Si Si Si O O O O O O Si O O O O O O O O O O Si Si Si O O Si O O Si O O O Si O O O Hf O O Hf O O O Hf O O Hf O Hf Hf O O O O Hf Hf Hf O O O Hf Hf O O O O O O O Hf Hf Hf Hf O O Hf Hf O O O O Hf O O Hf Hf O Hf O Hf O O O Hf O O O O O O Hf O O O O O Ti O Bi Ti O O O Ti O O O O O O O O O O Ti Ti Ti Bi O", "tags": "01001011111001110110111010011010100000000111001001101010000100000110111021211212122221222112111221122222221111111222111112112112121212122222121111111111111111111111111", "positions_angstrom": [[6.782, 2.084, 7.403], [9.061, 8.58, 10.557], [2.41, 1.189, 8.201], [6.141, 0.869, 5.164], [9.73, 8.665, 12.034], [6.708, 7.78, 6.432], [4.959, 8.867, 9.908], [10.392, 1.007, 11.342], [10.292, 5.145, 9.662], [5.275, 7.427, 10.595], [0.034, 4.849, 12.646], [4.824, 8.987, 5.285], [7.979, 6.825, 6.85], [5.717, 10.068, 12.082], [4.618, 6.212, 9.757], [1.091, 5.763, 10.412], [10.348, 5.186, 8.085], [2.375, 0.458, 9.657], [8.326, 7.376, 9.778], [9.706, 1.882, 7.806], [1.285, 1.213, 10.561], [6.311, 8.392, 14.652], [9.03, 5.997, 10.182], [5.014, 4.557, 7.601], [5.146, 10.33, 10.602], [10.426, 5.354, 6.47], [1.465, 5.712, 6.018], [9.646, 3.711, 11.906], [2.075, 9.4, 9.273], [2.702, 5.34, 8.296], [10.004, 3.691, 10.307], [10.083, 3.88, 5.914], [10.034, 2.204, 12.377], [9.359, 0.531, 8.64], [7.016, 2.098, 5.791], [4.957, 0.007, 5.892], [5.346, 5.989, 5.342], [6.513, 0.741, 8.26], [1.21, 9.049, 7.924], [5.143, 7.518, 5.952], [9.977, 2.309, 6.26], [4.9, 3.445, 15.648], [10.434, 10.109, 12.125], [8.102, 4.128, 12.15], [9.336, 6.486, 5.975], [7.905, 10.429, 8.279], [3.688, 0.53, 10.575], [2.366, 6.455, 7.169], [0.948, 1.643, 5.925], [6.855, 7.229, 10.377], [6.064, 0.883, 9.785], [7.331, 5.355, 7.039], [0.334, 7.511, 12.217], [8.602, 1.874, 5.451], [4.086, 3.692, 10.043], [1.222, 7.476, 7.714], [6.362, 3.542, 5.39], [3.753, 7.246, 6.815], [2.174, 0.802, 6.605], [0.949, 6.042, 12.012], [5.979, 4.816, 6.32], [10.334, 9.829, 8.199], [5.356, 10.391, 7.489], [4.13, 4.898, 8.917], [1.809, 9.721, 6.576], [4.844, 7.534, 12.186], [4.367, 3.345, 11.636], [3.577, 0.885, 5.784], [9.269, 0.92, 10.19], [4.729, 4.728, 12.461], [6.736, 6.876, 15.167], [8.545, 7.534, 8.17], [7.667, 5.604, 22.01], [5.951, 4.311, 19.892], [2.415, 6.723, 22.306], [2.189, 9.402, 19.58], [9.463, 6.934, 20.24], [9.417, 1.471, 22.308], [6.245, 5.81, 14.027], [7.665, 8.13, 21.818], [2.432, 9.95, 16.599], [4.165, 4.139, 23.406], [4.157, 2.882, 21.823], [5.916, 8.095, 23.769], [2.415, 1.474, 22.308], [7.89, 1.655, 18.27], [5.917, 6.721, 22.301], [4.165, 9.388, 23.404], [2.418, 5.289, 23.836], [3.072, 5.314, 15.387], [2.305, 6.963, 20.201], [0.662, 8.129, 21.82], [7.846, 8.06, 19.748], [2.582, 0.417, 18.305], [4.194, 3.097, 19.702], [5.919, 5.287, 23.83], [0.664, 2.88, 21.825], [4.118, 4.428, 18.04], [6.005, 0.612, 18.251], [5.916, 1.472, 22.306], [9.416, 2.844, 23.778], [2.413, 8.096, 23.776], [5.916, 0.036, 23.833], [2.417, 0.038, 23.834], [4.165, 0.357, 22.014], [7.665, 2.879, 21.822], [2.399, 4.242, 20.058], [5.825, 5.747, 18.294], [7.697, 3.149, 19.601], [0.761, 2.925, 19.588], [3.949, 8.239, 19.738], [3.993, 6.885, 18.303], [9.471, 1.808, 20.229], [0.665, 9.385, 23.405], [7.666, 9.384, 23.403], [9.416, 0.034, 23.835], [3.179, 2.561, 12.416], [7.036, 4.024, 17.602], [5.9, 7.254, 20.034], [9.351, 0.258, 18.77], [7.418, 9.641, 18.558], [7.666, 0.355, 22.016], [2.395, 5.599, 18.593], [3.965, 6.154, 13.724], [9.415, 8.093, 23.772], [0.487, 8.175, 19.604], [6.223, 1.115, 16.373], [7.667, 4.138, 23.403], [5.927, 1.722, 20.055], [9.415, 5.287, 23.832], [4.537, 9.795, 18.673], [0.666, 4.136, 23.409], [2.49, 1.711, 20.128], [5.915, 2.847, 23.774], [9.413, 9.494, 20.288], [0.666, 0.353, 22.015], [0.668, 5.602, 22.016], [2.414, 2.846, 23.78], [9.418, 6.721, 22.303], [4.157, 8.132, 21.82], [9.508, 4.105, 19.165], [4.165, 5.606, 22.015], [10.229, 9.14, 17.963], [5.874, 6.464, 16.451], [2.122, 9.25, 14.976], [0.646, 6.575, 18.191], [9.411, 5.472, 17.439], [6.491, 2.89, 16.117], [8.335, 6.974, 15.553], [3.538, 8.129, 14.3], [4.118, 1.791, 18.106], [3.01, 1.436, 13.888], [1.721, 0.185, 13.902], [1.588, 3.94, 17.636], [7.36, 3.221, 14.574], [2.376, 5.994, 12.691], [8.664, 8.576, 13.227], [7.793, 6.526, 18.384], [2.5, 2.397, 15.33], [0.665, 1.29, 18.33], [5.799, 2.668, 12.055], [4.308, 0.172, 14.225], [5.071, 9.145, 13.53], [6.609, 4.007, 13.1], [3.16, 3.784, 16.286], [9.095, 8.943, 15.22], [0.588, 8.344, 15.069]]}, "structure_after_r2SCAN": {"cell_angstrom": [10.5, 10.5, 29.0], "elements": "O O O O Si O O Si Si Si O O Si O O O O Si Si O O O O O Si Si O Si O O O O O Si Si Si O Si Si Si Si O O O O O O Si O O O O O O O O O O Si Si Si O O Si O O Si O O O Si O O O Hf O O Hf O O O Hf O O Hf O Hf Hf O O O O Hf Hf Hf O O O Hf Hf O O O O O O O Hf Hf Hf Hf O O Hf Hf O O O O Hf O O Hf Hf O Hf O Hf O O O Hf O O O O O O Hf O O O O O Ti O Bi Ti O O O Ti O O O O O O O O O O Ti Ti Ti Bi O", "tags": "01001011111001110110111010011010100000000111001001101010000100000110111021211212122221222112111221122222221111111222111112112112121212122222121111111111111111111111111", "positions_angstrom": [[6.782, 2.084, 7.403], [9.119, 8.579, 10.525], [2.41, 1.189, 8.201], [6.141, 0.869, 5.164], [9.801, 8.659, 11.991], [6.708, 7.78, 6.432], [5.021, 8.867, 9.883], [10.418, 1.015, 11.338], [10.361, 5.158, 9.659], [5.325, 7.423, 10.57], [0.118, 4.874, 12.638], [4.824, 8.987, 5.285], [7.979, 6.825, 6.85], [5.759, 10.092, 12.054], [4.634, 6.217, 9.747], [1.167, 5.778, 10.394], [10.348, 5.186, 8.085], [2.386, 0.449, 9.651], [8.376, 7.364, 9.774], [9.706, 1.882, 7.806], [1.312, 1.211, 10.564], [6.428, 8.447, 14.593], [9.1, 6.001, 10.189], [5.014, 4.557, 7.601], [5.17, 10.33, 10.577], [10.426, 5.354, 6.47], [1.465, 5.712, 6.018], [9.739, 3.729, 11.888], [2.078, 9.394, 9.272], [2.702, 5.34, 8.296], [10.122, 3.697, 10.301], [10.083, 3.88, 5.914], [10.088, 2.221, 12.379], [9.359, 0.531, 8.64], [7.016, 2.098, 5.791], [4.957, 0.007, 5.892], [5.346, 5.989, 5.342], [6.513, 0.741, 8.26], [1.21, 9.049, 7.924], [5.143, 7.518, 5.952], [9.977, 2.309, 6.26], [5.033, 3.548, 15.412], [10.455, 10.123, 12.129], [8.19, 4.16, 12.057], [9.336, 6.486, 5.975], [7.905, 10.429, 8.279], [3.701, 0.496, 10.571], [2.366, 6.455, 7.169], [0.948, 1.643, 5.925], [6.903, 7.203, 10.366], [6.062, 0.914, 9.778], [7.331, 5.355, 7.039], [0.447, 7.544, 12.172], [8.602, 1.874, 5.451], [4.101, 3.693, 10.035], [1.222, 7.476, 7.714], [6.362, 3.542, 5.39], [3.753, 7.246, 6.815], [2.174, 0.802, 6.605], [1.041, 6.064, 11.993], [5.979, 4.816, 6.32], [10.334, 9.829, 8.199], [5.356, 10.391, 7.489], [4.13, 4.898, 8.917], [1.809, 9.721, 6.576], [4.905, 7.546, 12.161], [4.435, 3.362, 11.616], [3.577, 0.885, 5.784], [9.287, 0.93, 10.193], [4.8, 4.748, 12.425], [6.879, 6.92, 15.04], [8.545, 7.534, 8.17], [7.846, 5.732, 21.86], [6.115, 4.43, 19.759], [2.594, 6.852, 22.157], [2.347, 9.503, 19.421], [9.633, 7.042, 20.089], [9.596, 1.6, 22.158], [6.411, 5.866, 13.887], [7.844, 8.259, 21.668], [2.585, 9.986, 16.51], [4.344, 4.268, 23.257], [4.336, 3.011, 21.674], [6.094, 8.224, 23.62], [2.594, 1.603, 22.158], [8.05, 1.758, 18.139], [6.096, 6.85, 22.152], [4.344, 9.517, 23.255], [2.597, 5.418, 23.687], [3.127, 5.357, 15.373], [2.474, 7.075, 20.043], [0.841, 8.258, 21.671], [8.018, 8.168, 19.592], [2.755, 0.523, 18.172], [4.36, 3.211, 19.566], [6.098, 5.416, 23.68], [0.842, 3.009, 21.676], [4.284, 4.526, 17.898], [6.17, 0.724, 18.118], [6.095, 1.6, 22.157], [9.595, 2.973, 23.628], [2.592, 8.225, 23.626], [6.094, 0.164, 23.683], [2.596, 0.166, 23.684], [4.344, 0.486, 21.865], [7.844, 3.008, 21.673], [2.591, 4.371, 19.935], [5.992, 5.856, 18.171], [7.864, 3.254, 19.463], [0.938, 3.036, 19.423], [4.115, 8.353, 19.591], [4.169, 6.995, 18.164], [9.64, 1.925, 20.079], [0.844, 9.514, 23.255], [7.845, 9.513, 23.254], [9.595, 0.163, 23.685], [3.268, 2.573, 12.417], [7.174, 4.108, 17.471], [6.074, 7.379, 19.89], [9.508, 0.365, 18.633], [7.568, 9.753, 18.43], [7.845, 0.484, 21.866], [2.568, 5.708, 18.45], [4.066, 6.161, 13.697], [9.594, 8.222, 23.623], [0.652, 8.281, 19.449], [6.374, 1.232, 16.239], [7.846, 4.266, 23.253], [6.096, 1.836, 19.911], [9.594, 5.416, 23.682], [4.692, 9.935, 18.573], [0.845, 4.265, 23.26], [2.67, 1.828, 19.975], [6.094, 2.976, 23.625], [9.593, 9.609, 20.148], [0.845, 0.482, 21.865], [0.847, 5.73, 21.866], [2.593, 2.975, 23.63], [9.597, 6.849, 22.153], [4.336, 8.26, 21.671], [9.662, 4.223, 19.029], [4.344, 5.734, 21.866], [10.323, 9.199, 17.814], [5.99, 6.474, 16.296], [2.255, 9.288, 14.896], [0.808, 6.658, 18.047], [9.586, 5.554, 17.297], [6.626, 2.999, 15.981], [8.463, 7.025, 15.465], [3.648, 8.133, 14.259], [4.283, 1.924, 17.94], [3.097, 1.453, 13.886], [1.791, 0.228, 13.849], [1.719, 3.995, 17.59], [7.54, 3.274, 14.466], [2.466, 6.008, 12.683], [8.735, 8.525, 13.177], [7.954, 6.624, 18.23], [2.61, 2.384, 15.362], [0.832, 1.363, 18.201], [5.882, 2.702, 11.999], [4.361, 0.167, 14.23], [5.149, 9.157, 13.497], [6.708, 4.046, 13.021], [3.341, 3.809, 16.214], [9.232, 8.994, 15.133], [0.72, 8.381, 14.995]]}, "run_times": ["melt and quench of 2 cells with the learned potential PET-MAD, 64 runs (167 atoms): 2,158 to 6,281 s each on 4 vCPUs (AMD EPYC, Intel Xeon).", "r²SCAN relaxation, 128 runs (167 atoms): 103 to 1,185 s each on 16 vCPUs (AMD EPYC, Intel Xeon).", "HSE06 single point, 4 runs (167 atoms): 488 to 725 s each on 16 vCPUs (AMD EPYC, Intel Xeon)."]}